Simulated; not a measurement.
{"formula": "V5O12", "space_group": "C2", "property": "band gap", "method": {"name": "HSE06, without phonons or spin–orbit coupling", "program": "dft", "known_error": "In our tests on seven magnetic oxides of Ti or V, HSE06's gap was 0.9 to 2.2 eV wider than the measured one."}, "notes": ["Whether the gap is direct is judged in the zone of the magnetic cell, which is twice as large as the crystal's primitive cell and folds its bands.", "Excitations within a partly filled d shell can absorb light far below this gap.", "The remaining notes are on the crystal's structure and ground state.", "r²SCAN+U can choose the wrong magnetic order, or give one to a crystal that really has none.", "A U can give moments to a compound with one d electron that really has none, as it does the metal SrVO₃, and VO₂, whose ions really pair."], "caution": "The crystal's structure or ground state is in some doubt; see the notes after the results.", "structure": {"cell": {"a": 10.032, "b": 8.586, "c": 5.86, "beta": 110.25}, "sites": [["V", "2a", 0, 0, 0], ["V", "4c", 0.2001, 0.6615, 0.9807], ["V", "4c", 0.2191, 0.4819, 0.5066], ["O", "4c", 0.0999, 0.9939, 0.3267], ["O", "4c", 0.1244, 0.1659, 0.9512], ["O", "4c", 0.1329, 0.567, 0.6968], ["O", "4c", 0.1332, 0.8423, 0.9565], ["O", "4c", 0.1575, 0.5576, 0.2036], ["O", "4c", 0.1818, 0.302, 0.4836]], "relaxed_in": "r²SCAN+U (U = 1 eV on V)", "starting_structure": "a calculated one from the Alexandria database"}, "values": {"band_gap_eV": 2.65, "gap_type": "indirect", "least_direct_gap_eV": 2.76, "sizes_of_the_largest_moments_within_atomic_spheres_μB": {"V": 0.77}}, "ground_state": {"method": "r²SCAN+U", "program": "dft", "energy_above_hull_meV_per_atom": 48, "band_gap_eV": 1.2, "magnetic_order": "antiferromagnetic"}, "notes_on_the_results": {"notes": ["The remaining notes are on the crystal's structure and ground state.", "Another structure of this formula, one from the Materials Project in space group P2_1/c, lies 21 meV per atom below the crystal."]}, "run_times": {"this_property": ["HSE06 single point with band energies (34 atoms, 16 k-points, bands at 5 k-points, spin-polarised): 2.7 min on 16 vCPUs (AMD EPYC)."]}}